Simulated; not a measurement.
{"formula": "Ba2YFeO6", "space_group": "Fm-3m", "property": "magnetocrystalline anisotropy and orbital moments", "method": {"name": "r²SCAN with spin–orbit coupling, in the projected form, by second variation", "program": "dft", "known_error": "On insulators with first-row d³ or high-spin d⁵ ions in our tests, it missed the measured anisotropy by up to 0.35 meV per magnetic atom. On eight of those in the DFT code, second variation missed by up to 0.13 meV, which was half of that crystal's measured value, and gave the wrong sign for one with a tiny anisotropy. r²SCAN has no unique form for spins that can tilt. On 60 random magnets with small cells, in the DFT code but with older PAW data and coarser k-meshes, the spin–orbit part in its multicollinear form, which we trust less, differed from the projected form's by a median of 21%, and had the other sign for 6. In the projected form, second variation came within 10% of self-consistent runs for 56 of the 58 of those that had both."}, "notes": ["These values belong to the calculated collinear order, which may well not be the real one, and another order would have others.", "The anisotropy is for 0 K, and includes the dipolar energy. We haven't tested the orbital moments against measurements.", "The remaining notes are on the crystal's structure and ground state.", "In our tests on oxides, the gap in r²SCAN with a U missed measured ones by 0.5 eV on average, and was about as often too wide as too narrow.", "r²SCAN+U can choose the wrong magnetic order, or give one to a crystal that really has none."], "caution": "The crystal's structure or ground state is in some doubt; see the notes after the results.", "structure": {"cell": {"a": 8.201}, "sites": [["Ba", "8c", 0.25, 0.25, 0.25], ["Y", "4a", 0, 0, 0], ["Fe", "4b", 0.5, 0.5, 0.5], ["O", "24e", 0.2708, 0, 0]], "relaxed_in": "r²SCAN+U (U = 2.5 eV on Fe)", "starting_structure": "a calculated one from the Alexandria database"}, "values": {"anisotropy_constant_MJ_per_m3": 0.008, "anisotropy_energy_meV_per_magnetic_atom": 0.0069, "easy_axis": "c", "direction_is_clear_of_the_known_error": false, "orbital_moments_μB": {"spins along c": {"Fe": 0.004, "O": 0.002}, "spins along a": {"Fe": 0.004, "O": 0.002}}}, "ground_state": {"method": "r²SCAN+U", "program": "dft", "energy_above_hull_meV_per_atom": 13, "magnetic_order": "antiferromagnetic"}, "notes_on_the_results": {"notes": ["In the calculated order, spins are opposed in 2/3 of the Fe–Fe pairs at 5.80 Å and in none at 8.20 Å. The real crystal's pattern can be another.", "Spin–orbit coupling is added to the collinear state by second variation. In r²SCAN the spin moments within atomic spheres are Fe ±2.41, O ±0.04 μB. This calculation leaves out the U, so its moments and gap differ from the ground state's. Without spin–orbit coupling, and on a rough k-mesh, the gap is about 1.1 eV.", "The easy axis comes out as c. Spins at right angles to it, along a, cost 0.0069 meV per magnetic atom more, so K = 0.0080 MJ/m³, to within about 0.0001 from the k-points and their smearing. K is less than semilocal functionals usually miss by in an insulator, so which direction is easier isn't settled. The order has less symmetry than the crystal, and this is for the domain whose spins are reversed by the shortest step along [011] and kept by that along [110].", "In meV per magnetic atom, the energy along a less that along c is made of +0.0182 from spin–orbit coupling in second variation and −0.0113 from the dipolar fields between the atoms (without a sample's shape). Half the change in each element's spin–orbit energy is Ba +0.0126, Y −0.0014, Fe +0.0051, O +0.0016. That splits what two elements cause together equally between them, and would add up to the first part if second order were exact.", "Orbital moments are means over a site's atoms, projected on orthogonalised (Löwdin) atomic orbitals, in second variation, and positive where parallel to the atom's spin.", "The dipolar part is summed over the spin density of the run without spin–orbit coupling. It leaves out each atom's field on itself, taking an atom to be all the points that lie nearest to it.", "In its projected form, r²SCAN sees the spin density only along the direction that is being tested, so a tilt of the spins away from that direction has no exchange field.", "The finest k-mesh has 512 points, with a smearing of 0.05 eV. The directions are compared by their free energies at that smearing. The PAW data and the cutoff, of 594 eV, are the defaults of the DFT code.", "The remaining notes are on the crystal's structure and ground state.", "In rougher runs, whose k-points may differ, another magnetic order has nearly the lowest one's energy, and a gap in r²SCAN+U that is about 0.5 eV wider."]}, "run_times": {"this_property": ["r²SCAN single point (20 atoms, 64 k-points, spin-polarised): 41 s on 4 vCPUs (Intel Xeon).", "NumPy and SciPy, dipolar sum over the spin density: 27 s on 4 vCPUs (Intel Xeon).", "r²SCAN single point with force-theorem magnetic anisotropy, continued from the converged state, 2 runs (20 atoms, 64 k-points, spin-polarised): 2.0 min and 4.7 min (512-point k-mesh for the non-self-consistent bands) on 4 vCPUs (Intel Xeon).", "Together these used 32 vCPU-minutes."]}}